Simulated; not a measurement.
{"reaction": "NbI5 → NbI4 + I", "what": "Loss of I from niobium pentaiodide as a radical, in the gas", "about": "Each species is calculated as one uncharged molecule in vacuum, in its lowest form found, whatever its form in a real solid, liquid or vapour. Molecules are chosen to fill series, and some have never been made.", "series": ["Loss of I from MI5 as a radical, in the gas", "Loss of X from NbX5 as a radical, in the gas", "Loss of I from NbIZ4 as a radical, in the gas", "Loss of I from NbIₙ as a radical, in the gas"], "method": {"program": "The DFT code, in Gaussian basis sets, with all electrons and scalar relativity (X2C).", "structures": "Shapes, conformers and spins were searched with the learned potential OrbMol-v2. The lowest few of each spin were then relaxed in PBE0-D3(BJ), which also gave the harmonic vibrations. That used x2c-TZVPPall on C and H, and the energies' basis on other atoms.", "energies": "Single points on those structures, each with a search for lower electronic states, in x2c-TZVPPall (quadruple zeta from K on) with added diffuse functions, and with no counterpoise correction. Open shells are unrestricted, and so is a singlet where that lowers it. Each species has the spin that is lowest in ωB97M-V, which is the main method. ωB97M(2) is a double hybrid. Its second-order term can fail badly for a partly filled d shell, above all in the first row.", "CCSD(T)": "On restricted Hartree–Fock orbitals, in x2c-TZVPPall, plus MP2's change on going to x2c-QZVPPall with added diffuse functions. Hf to Hg instead have cc-pwCVTZ-PP and cc-pwCVQZ-PP, with core potentials. The valence is correlated, with any shells just under it, and the rest is frozen. It isn't extrapolated to a complete basis.", "thermal_terms": "An ideal gas at 1 bar, of rigid rotors with PBE0-D3(BJ)'s unscaled harmonic vibrations. The entropy of modes under about 100 cm⁻¹ is damped by Grimme's formula. Only one conformer counts, so entropies and free energies of floppy molecules are rough. All the methods share these terms, and the spin–orbit shift.", "charges_and_bond_orders": "Intrinsic charges and spin populations come from the DFT code's own form of intrinsic atomic orbitals, and bond orders are Wiberg–Mayer indices in similar orbitals.", "spin_orbit_coupling": "Its shift is that of self-consistent two-component PBE0, in a triple-zeta basis with spin–orbit core potentials on heavy atoms. A light degenerate radical has its first-order lowering instead, and a free F, Cl or Br atom has its hydride's shift plus that lowering (an atom's from the DFT code's built-in PBE atom)."}, "check_against_measurements": "This reaction counts as unchecked, as the check had too few cases like it. On 30 measured transition metals' bond enthalpies (nearly all to F, Cl or methyl, and none of them to Zr or Hf), ωB97M-V is off by a mean of 18 kJ/mol (4.8%), and passes the marks that were set beforehand.", "check_of_the_search": "Of 139 random reactions that were searched again, with 2.5 times the effort and other random starts, 0 of 263 species and 2 of 32 saddles came out over 4 kJ/mol lower. The largest fall in a barrier was 41 kJ/mol (13%). The reaction enthalpies moved by a mean of 0.1 kJ/mol (0.04%). That leaves out 1 whose repeat hadn't ended.", "doubts": ["Some of these results are doubtful; see the notes after them."], "products_less_reactants": {"enthalpy_at_298_K_kJ_per_mol": {"ωB97M-V": 93.6, "PBE0-D3(BJ)": 133.0, "r²SCAN-D4": 139.8, "ωB97M(2)": 138.0, "CCSD(T)": 131.1}, "agreement": "The 5 values agree on its sign. They span 46 kJ/mol, or 49% of ωB97M-V's.", "its_parts_kJ_per_mol": {"ωB97M-V electronic energy": 121.8, "spin–orbit shift": -26.8, "PBE0-D3(BJ) zero-point energy": -1.8, "heating to 298 K": 0.5}, "PBE0-D3(BJ)_entropy_at_298_K_J_per_mol_K": 141, "ωB97M-V_Gibbs_energy_at_1_bar_kJ_per_mol": {"298 K": 52, "500 K": 22, "700 K": -7}, "D3(BJ)_dispersion's_part_of_PBE0's_value_kJ_per_mol": 18.1}, "the_broken_bond_in_PBE0-D3(BJ)": {"ligand": "I", "distances_Å": {"Nb–I": 2.694}, "bond_order": 1.02, "relaxed_force_constant_N_per_m": 126, "ligand's_intrinsic_charge_e": -0.2, "ligand's_Bader_charge_e": -0.38, "electronic_energy_to_part_the_unrelaxed_fragments_kJ_per_mol": 228, "their_relaxation_afterwards_kJ_per_mol": {"the rest": -67, "the ligand": 0}}, "ceilings_on_the_rate": {"method": "A rough ceiling, as no path was searched: the equilibrium constant, times the rate at which the two products would rejoin if every collision of hard spheres 5 Å across did so, and at most kT/h. A barrier to rejoining, a change of spin or the need to line up makes the real rate lower, perhaps by powers of ten. It's the forward rate alone, in the high-pressure limit, so a small molecule at a reactor's pressure can be far slower, and a surface far faster. The rates aren't checked against measurements, and an error of 10 kJ/mol changes one 8-fold at 300 °C. The methods share their entropies, whose error can be tenfold too, and isn't in the spread.", "200 °C": {"log10_of_the_rate_per_s": {"ωB97M-V": 6.7, "PBE0-D3(BJ)": 2.3, "r²SCAN-D4": 1.6, "ωB97M(2)": 1.8, "CCSD(T)": 2.5}, "spread_across_methods_in_powers_of_ten": 5.1, "in_ωB97M-V": {"set_by": "the products' parting", "ΔH_kJ_per_mol": 93, "log10_of_the_prefactor_of_exp(−ΔH/RT)_per_s": 16.9}}, "300 °C": {"log10_of_the_rate_per_s": {"ωB97M-V": 8.5, "PBE0-D3(BJ)": 4.9, "r²SCAN-D4": 4.2, "ωB97M(2)": 4.4, "CCSD(T)": 5.0}, "spread_across_methods_in_powers_of_ten": 4.2, "in_ωB97M-V": {"set_by": "the products' parting", "ΔH_kJ_per_mol": 93, "log10_of_the_prefactor_of_exp(−ΔH/RT)_per_s": 16.9}}, "400 °C": {"log10_of_the_rate_per_s": {"ωB97M-V": 9.7, "PBE0-D3(BJ)": 6.6, "r²SCAN-D4": 6.1, "ωB97M(2)": 6.3, "CCSD(T)": 6.8}, "spread_across_methods_in_powers_of_ten": 3.6, "in_ωB97M-V": {"set_by": "the products' parting", "ΔH_kJ_per_mol": 92, "log10_of_the_prefactor_of_exp(−ΔH/RT)_per_s": 16.8}}}, "species": [{"species": "NbI5", "name": "niobium pentaiodide", "formula": "I5Nb", "spin": "singlet", "starts_relaxed": {"by the learned potential": 16, "by DFT, until clearly higher": 3}, "in_PBE0-D3(BJ)": {"bonds_to_the_centre": [{"ligand": "I", "count": 3, "distances_Å": {"Nb–I": 2.64}, "bond_order": 1.12, "relaxed_force_constant_N_per_m": 113, "ligand's_intrinsic_charge_e": -0.13}, {"ligand": "I", "count": 2, "distances_Å": {"Nb–I": 2.694}, "bond_order": 1.02, "relaxed_force_constant_N_per_m": 126, "ligand's_intrinsic_charge_e": -0.2}], "angles_degrees": {"I–Nb–I": [90, 120, 180]}, "centre's_charge_e": {"intrinsic": 0.79, "Bader": 1.79}, "dipole_moment_D": 0.01, "highest_filled_level_eV": -7.27, "orbital_gap_eV": 2.99, "zero_point_energy_kJ_per_mol": 8.9, "entropy_at_298_K_J_per_mol_K": 475, "strongest_harmonic_infrared_bands_[cm⁻¹,km/mol]": [[238, 137], [252, 129]], "atoms_Å": "Nb 0.000 0.000 0.000; I 0.376 1.745 -1.945; I 2.627 -0.594 -0.024; I -2.626 0.593 0.024; I -0.572 -2.513 -0.572; I 0.196 0.769 2.518"}}, {"species": "NbI4", "name": "niobium tetraiodide", "formula": "I4Nb", "spin": "doublet", "⟨S²⟩_in_ωB97M-V": 0.758, "starts_relaxed": {"by the learned potential": 16, "by DFT, until clearly higher": 5}, "in_PBE0-D3(BJ)": {"bonds_to_the_centre": [{"ligand": "I", "count": 4, "distances_Å": {"Nb–I": 2.613}, "bond_order": 1.15, "relaxed_force_constant_N_per_m": 186, "ligand's_intrinsic_charge_e": -0.18}], "angles_degrees": {"I–Nb–I": [107, 111]}, "centre's_charge_e": {"intrinsic": 0.74, "Bader": 1.6}, "centre's_intrinsic_spin_population": 0.96, "dipole_moment_D": 0.0, "highest_filled_level_eV": -6.05, "orbital_gap_eV": 2.16, "zero_point_energy_kJ_per_mol": 7.1, "entropy_at_298_K_J_per_mol_K": 435, "strongest_harmonic_infrared_bands_[cm⁻¹,km/mol]": [[261, 106], [278, 34]], "atoms_Å": "Nb 0.000 0.000 0.000; I 0.957 -2.062 -1.289; I 1.471 2.119 -0.420; I 0.008 -0.435 2.577; I -2.436 0.378 -0.867"}}, {"species": "I", "name": "iodine atom", "formula": "I", "smiles": "[I]", "spin": "doublet", "⟨S²⟩_in_ωB97M-V": 0.753}], "notes_on_the_results": {"doubts": ["ωB97M-V's reaction energy is 37 kJ/mol below CCSD(T)'s 159 (both electronic), so the main value is unsure."]}, "run_times": ["search over shapes, conformers and spins, with the learned potential OrbMol-v2, 2 runs (5 to 6 atoms): 19 to 21 s each on 4 vCPUs (AMD EPYC).", "PBE0-D3(BJ) relaxations and vibrations, in the DFT code, 2 runs (5 to 6 atoms): 1,145 to 3,960 s each on 8 vCPUs (AMD EPYC).", "single points in four functionals, with PBE0's charges and bond orders, in the DFT code, 2 runs (5 to 6 atoms): 466 to 467 s each on 8 vCPUs (AMD EPYC).", "PBE0-D3(BJ) relaxations and vibrations, in the DFT code (1 atoms): 6 s on 4 vCPUs (AMD EPYC).", "single points in four functionals, with PBE0's charges and bond orders, in the DFT code (1 atoms): 7 s on 4 vCPUs (AMD EPYC).", "PBE0 single points without and with spin–orbit coupling, in the DFT code (6 atoms): 37 s on 8 vCPUs (AMD EPYC).", "CCSD(T) in a triple-zeta basis, and MP2 in a quadruple-zeta one, in the DFT code, 2 runs (5 to 6 atoms): 272 to 2,144 s each on 32 vCPUs (AMD EPYC).", "PBE0 single points without and with spin–orbit coupling, in the DFT code, 2 runs (1 to 5 atoms): 4 to 352 s each on 4 vCPUs (AMD EPYC).", "CCSD(T) in a triple-zeta basis, and MP2 in a quadruple-zeta one, in the DFT code, in which at least one calculation stopped for want of memory (5 atoms): 1,062 s on 16 vCPUs (AMD EPYC).", "CCSD(T) in a triple-zeta basis, and MP2 in a quadruple-zeta one, in the DFT code (1 atoms): 5 s on 4 vCPUs (AMD EPYC).", "PBE0-D3(BJ) single points of the two unrelaxed fragments, in the DFT code (5 atoms): 70 s on 8 vCPUs (AMD EPYC)."]}